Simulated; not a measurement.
{"formula": "Zr3GeO8", "space_group": "I-42m", "property": "phonon spectrum", "method": {"name": "harmonic phonons by finite displacements in r²SCAN", "program": "The DFT code for the forces and phonopy 4.13 for the interpolation, with our own scripts for the force constants and sums", "known_error": "In our tests of r²SCAN on insulators without moments, the highest optical frequency at Γ, without any longitudinal shift, was typically 1.3% from the measured one (91 crystals) and the entropy at 298 K 1.2% (62), with nine in ten within about 6 and 4%, but one soft polar mode was 30% too low."}, "notes": ["The force constants are from frozen waves at 10 distinct wavevectors, on a superlattice that is at least 14 Å across.", "The LO–TO splitting is from Born charges and ε∞ found by perturbation theory with r²SCAN.", "The optical frequencies at Γ are without the shift of the longitudinal modes.", "The sums over the modes are given whether or not the crystal survives to each temperature, and leave out anharmonicity and thermal expansion.", "An instability between the calculated wavevectors could be missed, as could a weak one to a uniform strain.", "The Debye temperature is that of a Debye spectrum with the same mean frequency, and can lie far from the usual one, which rests on the sound waves.", "The dispersion's lines are in the reciprocal axes of the conventional cell, and run from Γ up to the wave that doubles the primitive cell. At ζ = 0 the longitudinal modes have their shift for that direction.", "Wavevectors q are in the reciprocal axes of the conventional cell.", "The remaining notes are on the crystal's structure and ground state.", "The gap in r²SCAN is typically 20 to 30% too narrow, by our tests."], "structure": {"cell": {"a": 5.015, "c": 10.493}, "sites": [["Zr", "2a", 0, 0, 0], ["Zr", "4d", 0, 0.5, 0.25], ["Ge", "2b", 0, 0, 0.5], ["O", "8i", 0.1961, 0.1961, 0.1598], ["O", "8i", 0.2132, 0.2132, 0.4113]], "relaxed_in": "r²SCAN", "starting_structure": "a measured one from the Crystallography Open Database"}, "values": {"has_imaginary_modes": false, "highest_frequency_cm-1": 799, "optical_frequencies_at_gamma_cm-1": [134, 138, 138, 186, 196, 209, 209, 254, 254, 267, 267, 269, 306, 332, 352, 360, 377, 377, 420, 420, 473, 492, 492, 545, 545, 559, 582, 656, 706, 721, 745, 745, 763], "highest_longitudinal_frequency_at_gamma_cm-1": 798, "frequencies_at_zone_boundary_cm-1": {"q = (0, 0, 1)": [47, 47, 101, 126, 126, 177, 177, 190, 214, 228, 228, 234, 241, 241, 272, 307, 325, 365, 374, 374, 430, 430, 461, 475, 505, 505, 552, 552, 566, 638, 684, 714, 746, 746, 746, 771], "q = (1/2, 0, 1/2)": [105, 114, 142, 145, 182, 195, 199, 200, 221, 224, 228, 256, 267, 273, 275, 289, 323, 338, 343, 366, 400, 441, 450, 476, 519, 522, 531, 553, 571, 602, 653, 698, 747, 750, 771, 798], "q = (1/2, 1/2, 0)": [107, 116, 135, 154, 159, 169, 185, 189, 212, 221, 256, 259, 264, 267, 289, 325, 348, 350, 364, 376, 417, 441, 457, 498, 516, 532, 548, 557, 561, 572, 632, 638, 755, 765, 768, 776]}, "dispersion_cm-1": {"(ζ, 0, 0)": {"ζ = 0": [0, 0, 0, 134, 138, 163, 186, 196, 209, 224, 254, 265, 267, 269, 298, 306, 332, 352, 360, 377, 395, 420, 446, 473, 492, 496, 545, 559, 582, 656, 706, 717, 721, 745, 763, 798], "ζ = 1/2": [89, 104, 142, 148, 179, 193, 207, 208, 220, 223, 233, 250, 263, 269, 277, 294, 309, 334, 344, 366, 435, 442, 446, 468, 508, 515, 540, 552, 573, 603, 648, 706, 731, 763, 771, 798], "ζ = 1": [47, 47, 101, 126, 126, 177, 177, 190, 214, 228, 228, 234, 241, 241, 272, 307, 325, 365, 374, 374, 430, 430, 461, 475, 505, 505, 552, 552, 566, 638, 684, 714, 746, 746, 746, 771]}, "(ζ, ζ, 0)": {"ζ = 0": [0, 0, 0, 134, 138, 163, 186, 196, 209, 224, 254, 265, 267, 269, 298, 306, 332, 352, 360, 377, 395, 420, 446, 473, 492, 496, 545, 559, 582, 656, 706, 717, 721, 745, 763, 798], "ζ = 1/4": [75, 85, 122, 155, 161, 180, 195, 208, 220, 226, 246, 247, 263, 264, 298, 313, 323, 339, 345, 374, 421, 427, 447, 478, 505, 513, 549, 551, 576, 612, 669, 685, 734, 763, 765, 795], "ζ = 1/2": [107, 116, 135, 154, 159, 169, 185, 189, 212, 221, 256, 259, 264, 267, 289, 325, 348, 350, 364, 376, 417, 441, 457, 498, 516, 532, 548, 557, 561, 572, 632, 638, 755, 765, 768, 776]}, "(0, 0, ζ)": {"ζ = 0": [0, 0, 0, 134, 138, 138, 186, 198, 209, 209, 254, 254, 267, 267, 305, 332, 341, 352, 360, 377, 377, 420, 420, 492, 492, 544, 545, 545, 582, 656, 689, 706, 743, 745, 745, 763], "ζ = 1/2": [32, 32, 113, 117, 133, 133, 197, 197, 199, 225, 236, 236, 258, 258, 285, 330, 337, 361, 372, 372, 385, 426, 426, 499, 499, 526, 549, 549, 574, 647, 686, 710, 745, 746, 746, 767], "ζ = 1": [47, 47, 101, 126, 126, 177, 177, 190, 214, 228, 228, 234, 241, 241, 272, 307, 325, 365, 374, 374, 430, 430, 461, 475, 505, 505, 552, 552, 566, 638, 684, 714, 746, 746, 746, 771]}}, "density_of_states": {"bin_width_cm-1": 40, "percent_of_modes": [0, 1, 4, 7, 8, 10, 10, 5, 7, 4, 5, 4, 5, 7, 4, 2, 3, 2, 4, 7]}, "mean_frequency_cm-1": 392, "mean_frequency_by_element_cm-1": {"Zr": 224, "Ge": 293, "O": 468}, "debye_temperature_of_the_mean_frequency_K": 752, "widest_gap_cm-1": 7, "branch_groups": [{"branches": 23, "range_cm-1": [0, 461], "kinetic_energy_percent": {"O": 52, "Zr": 37, "Ge": 11}}, {"branches": 13, "range_cm-1": [468, 799], "kinetic_energy_percent": {"O": 93}}], "zero_point_energy_meV_per_atom": 72.9, "vibrational_free_energy_meV_per_atom": {"50 K": 73, "100 K": 72, "200 K": 65, "298 K": 51, "600 K": -27, "1000 K": -185}, "vibrational_entropy_J_per_K_mol_atoms": {"50 K": 0.7, "100 K": 3.5, "200 K": 10.5, "298 K": 17.0, "600 K": 31.6, "1000 K": 43.7}, "isochoric_heat_capacity_J_per_K_mol_atoms": {"50 K": 1.9, "100 K": 6.6, "200 K": 14.1, "298 K": 18.3, "600 K": 22.8, "1000 K": 24.1}, "isochoric_specific_heat_at_298_K_J_per_g_K": 0.463, "mean_on_site_force_constant_N_per_m": {"Zr": 346, "Ge": 516, "O": 241}, "rms_displacement_along_one_axis_at_298_K_Å": {"Zr": 0.061, "Ge": 0.059, "O": 0.077}, "rms_displacement_along_one_axis_at_0_K_Å": {"Zr": 0.033, "Ge": 0.033, "O": 0.054}, "rms_displacement_by_axis_at_298_K_Å": {"Zr": {"c": 0.063, "perpendicular to c": 0.061}, "Ge": {"c": 0.062, "perpendicular to c": 0.057}, "O": {"c": 0.075, "perpendicular to c": 0.078}}}, "ground_state": {"method": "r²SCAN", "program": "dft", "energy_above_hull_meV_per_atom": 2, "magnetic_order": "none"}, "notes_on_the_results": {"notes": ["The zone's boundary is listed only where a wave doubles the cell. The softest mode there has 59% of its kinetic energy on Zr, 26% on O and 15% on Ge, and moves the atoms mostly perpendicular to c."]}, "run_times": {"this_property": ["r²SCAN single point, 15 runs (12 atoms, 128 k-points): 11 to 26 s each on 4 vCPUs (AMD EPYC), summing to 4.1 min.", "r²SCAN single point, 101 runs: from 7 s (24 atoms, 64 k-points) to 43 s (48 atoms, 32 k-points) on 16 vCPUs (AMD EPYC), summing to 36 min.", "r²SCAN DFPT permittivity and Born charges with their ground state (12 atoms, 75 k-points, 75-point k-mesh for the density and further k-points of its own for the field's response): 22 s on 4 vCPUs (Intel Xeon Platinum 8259CL).", "phonopy, phonon spectrum and thermal properties from given force constants (12 atoms): 11 s on 4 vCPUs (Intel Xeon).", "phonopy, phonon density of states from given force constants (12 atoms): 5 s on 4 vCPUs (Intel Xeon).", "phonopy, phonon dispersion from given force constants (12 atoms): 2 s on 4 vCPUs (Intel Xeon).", "Together these used 9.9 vCPU-hours."]}}